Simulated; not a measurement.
{"formula": "Ag3MoBr2Cl6", "space_group": "C2/m", "property": "plasma frequency and Fermi velocity", "method": {"name": "r²SCAN+U+rVV10 (U = 2.7 eV on Mo)", "program": "The DFT code and BoltzTraP2 26.3.1", "known_error": "In our tests on 28 metals, its plasma frequencies missed the measured ones by 13% in the median and were mostly too high, most of all in the magnets Fe and FeSn, at 1.7 and 2.6 times the measured."}, "notes": ["BoltzTraP2 interpolated the bands from 2908 irreducible k-points. The sums over the Fermi surface are at 300 K, without spin–orbit coupling, averaged over magnetic domains. The plasma frequency is Drude's, unscreened. All electrons are taken to have one mean free path λ, which isn't calculated. Correlations that make electrons heavier are left out.", "These figures depend on the U, and this method can leave a real Mott insulator metallic.", "These are the figures of the magnetic order that is given, and can change much with that order.", "The remaining notes are on the crystal's structure and ground state.", "r²SCAN+U+rVV10 can choose the wrong magnetic order, or give one to a crystal that really has none."], "caution": "Some of these results are doubtful; see the notes after them.", "structure": {"cell": {"a": 13.609, "b": 7.375, "c": 5.767, "beta": 91.54}, "sites": [["Ag", "2a", 0, 0, 0], ["Ag", "4f", 0.25, 0.25, 0.5], ["Mo", "2d", 0, 0.5, 0.5], ["Br", "4i", 0.179, 0, 0.2265], ["Cl", "4i", 0.3571, 0, 0.7447], ["Cl", "8j", 0.0801, 0.2632, 0.7368]], "relaxed_in": "r²SCAN+U+rVV10 (U = 2.7 eV on Mo)", "starting_structure": "a calculated one from the Alexandria database"}, "values": {"plasma_frequency_eV": 0.58, "rms_fermi_velocity_1e5_m_per_s": 1.39, "resistivity_times_mean_free_path_1e-16_ohm_m2": 226, "lowest_plasma_frequency_eV": 0.38, "highest_plasma_frequency_eV": 0.83, "resistivity_times_mean_free_path_along_best_axis_1e-16_ohm_m2": 124, "resistivity_times_mean_free_path_along_worst_axis_1e-16_ohm_m2": 391, "spin_polarisation_of_current_percent": 45}, "ground_state": {"method": "r²SCAN+U+rVV10", "program": "dft", "energy_above_hull_meV_per_atom": 19, "magnetic_order": "ferrimagnetic"}, "notes_on_the_results": {"notes": ["The plasma frequency is 0.83 eV at 4° from [101], 0.42 along b and 0.38 at 26° from c, with a root mean square of 0.58.", "The resistivity times λ is 124 × 10⁻¹⁶ Ω m² at 5° from [101], 375 along b and 391 at 27° from c, with a harmonic mean of 226.", "The mean plasma frequency is 0.50 eV for the majority spin and 0.30 eV for the minority spin, which add in squares. In these sums the two spins have 0.09 and 0.08 states per eV and atom, with root-mean-square velocities of 1.61 and 1.07 × 10⁵ m/s. With one relaxation time, the current's spin polarisation is 45%, in favour of the majority spin.", "In this method it has few carriers, whose number rests on a slight overlap of the bands, so these figures are only rough.", "The remaining notes are on the crystal's structure and ground state.", "In its magnetic order, a distortion strains the crystal by up to 1.2% and shifts atoms by up to 0.09 Å, which is averaged out in the structure that is given.", "The crystal comes out as a metal with its U, which suits insulators: a U favours moments, and an order of charges or orbitals that would open a gap can be missed."]}, "run_times": {"this_property": ["r²SCAN+U+rVV10 single point with band energies, 14 runs (12 atoms, 420 k-points, spin-polarised): from 55 s (bands at 352 k-points) to 3.1 min (bands at 485 k-points) on 16 vCPUs (Intel Xeon), summing to 23 min.", "BoltzTraP2, band interpolation and Boltzmann transport, 4 runs (12 atoms, 8 bands): from 4 s (148 irreducible k-points) to 36 s (2,908 irreducible k-points) on 4 vCPUs, summing to 51 s.", "Together these used 6.1 vCPU-hours."]}}